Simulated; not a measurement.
{"material": "amorphous B₅₅Si₄₅ oxide", "family": "silicate glasses and oxynitrides", "design": {"base": "B", "second": "Si", "second_percent": 45, "third": null, "third_percent": 0, "fourth": null, "fourth_percent": 0, "nitrogen": 0}, "nominal_atomic_percent": {"B": 20.18, "O": 63.3, "Si": 16.51}, "method": "One cell of this glass, which learned potentials quenched from the melt and DFT then relaxed. One cell's values scatter about the glass's. Springs kept the hot anions from pairing. So fast a quench leaves more disorder than a real glass has, and the composition may really crystallise or unmix. VASP then calculated the cells in r²SCAN+rVV10 at one k-point, without spin. A learned potential proposes how the ions follow a strain or a field, and directions in which it slides are pinned. That can leave one cell's modulus a fifth too high. The moduli are Voigt's averages, an upper bound. Neighbours are counted within 1.32 times the cation's usual distance to its three nearest anions, and their means are over the cations. The mean bond length averages each kind of bond's median. The formation energy is from the elements' crystals and molecules, with no correction. The electrons' responses are plain r²SCAN's. The spectrum is of independent electrons on a finer mesh, with the empty bands raised by HSE06's shift. Tauc's line is fitted where α is 30,000 to 200,000 per cm, and no gap is given where it ends well below the cells' lowest transitions. The index is at 633 nm, from ε∞ in a finite field, with that spectrum's dispersion.", "check_against_measurements": {"summary": "Against measurements on dense films and bulk glasses of oxides and oxynitrides, this method's mean error, and its root-mean-square error in a change, were: density 1% low and 5% (45 cases); Young's modulus 18% low and 21% (29 cases); index 1% high and 3% (34 cases); dielectric constant κ 3% low and 37% (76 cases); Tauc gap 13% low and 23% (31 cases, and 1 with no value). Over amorphous materials of all sorts, they were 1% high and 2% for 50 bond lengths, and 1% high and 13% for 53 coordination numbers. No formation energy or thermal conductivity was compared.", "properties": {"density": {"bar": "met", "least_change_taken_as_resolved": "12%"}, "Young's modulus": {"bar": "missed, with an error in a change of 21% (23% among films), against a bar of 11% and 64% for predicting no change", "least_change_taken_as_resolved": "26%"}, "refractive index": {"bar": "missed, with an error in a change of 4.1% among films, against a bar of 3.5% and 19% for predicting no change", "least_change_taken_as_resolved": "7%"}, "dielectric constant κ": {"bar": "missed, with an error in a change of 37% (45% among films), against a bar of 15% and 90% for predicting no change", "least_change_taken_as_resolved": "57%"}, "Tauc gap": {"bar": "missed, with an error in a change of 23%, against a bar of 9% and 39% for predicting no change", "least_change_taken_as_resolved": "26%"}, "mean bond length": {"bar": "missed, with an error in a change of 2.7% among films, against a bar of 2% and 22% for predicting no change", "least_change_taken_as_resolved": "4%"}, "mean coordination number": {"bar": "missed, with an error in a change of 13% (15% among films), against a bar of 10% and 69% for predicting no change", "least_change_taken_as_resolved": "17%"}}}, "atoms_in_the_cell": {"B": 20, "O": 64, "Si": 17}, "density_g_per_cm3": 1.99, "youngs_modulus_gpa": 34.786, "mean_coordination": 3.459, "mean_bond_length_angstrom": 1.5, "formation_energy_ev_per_atom": -2.739, "bulk_modulus_gpa": 26.824, "shear_modulus_gpa": 13.547, "failures": [], "structure_from_the_learned_potential": {"cubic_cell_side_angstrom": 11.266, "positions_angstrom": {"B": [[7.038, 5.752, 4.891], [4.291, 3.977, 10.141], [8.08, 3.446, 5.573], [9.979, 10.901, 10.989], [1.145, 7.037, 3.528], [10.18, 7.229, 3.935], [4.542, 3.938, 7.643], [2.598, 10.18, 8.641], [8.762, 6.781, 10.914], [8.854, 6.963, 5.927], [4.598, 8.467, 0.199], [9.875, 1.361, 7.391], [6.525, 0.963, 8.859], [5.384, 3.223, 0.975], [3.044, 6.099, 2.237], [10.481, 3.83, 5.451], [0.618, 5.398, 9.902], [2.2, 1.595, 1.019], [1.075, 1.64, 7.329], [5.578, 6.294, 2.981]], "O": [[0.022, 7.781, 3.306], [4.708, 5.279, 7.366], [8.874, 0.652, 6.783], [8.78, 3.895, 2.172], [9.746, 7.674, 5.148], [3.49, 7.682, 0.001], [8.415, 4.387, 8.617], [9.369, 3.299, 6.031], [9.529, 6.166, 3.348], [3.101, 1.029, 1.867], [4.384, 6.024, 2.396], [1.457, 6.479, 10.015], [7.148, 2.093, 9.298], [9.679, 2.106, 8.524], [8.759, 6.864, 9.552], [3.542, 7.27, 8.688], [2.213, 5.895, 6.906], [1.986, 1.001, 11.087], [4.557, 3.435, 8.918], [5.402, 9.407, 7.838], [4.893, 8.881, 1.456], [9.311, 6.387, 7.071], [6.968, 11.188, 5.137], [8.873, 3.141, 10.891], [0.854, 4.309, 10.7], [11.128, 1.227, 6.859], [10.847, 5.397, 9.024], [5.186, 2.619, 2.179], [1.508, 2.715, 1.417], [2.289, 7.097, 2.804], [1.31, 1.768, 8.678], [7.737, 4.586, 4.947], [8.831, 10.324, 10.435], [6.521, 7.043, 2.296], [10.122, 10.338, 0.999], [7.188, 2.456, 5.758], [4.527, 10.193, 5.438], [6.205, 9.142, 3.733], [11.203, 4.854, 1.794], [5.206, 0.186, 3.173], [4.124, 7.697, 6.247], [7.55, 6.853, 5.505], [2.479, 5.146, 1.437], [0.211, 4.306, 6.252], [6.071, 0.017, 9.727], [8.43, 5.641, 0.29], [4.432, 3.185, 11.259], [1.354, 10.503, 9.094], [3.635, 10.393, 9.506], [10.784, 0.522, 10.383], [9.157, 7.849, 0.386], [2.544, 4.07, 5.034], [4.384, 3.05, 6.629], [5.861, 5.772, 4.199], [1.027, 6.158, 4.579], [2.805, 9.736, 7.365], [2.058, 1.862, 6.407], [7.51, 9.462, 1.486], [3.738, 1.911, 4.333], [5.457, 8.803, 10.439], [3.82, 5.24, 10.278], [6.554, 3.884, 0.721], [10.59, 3.853, 4.096], [6.329, 0.744, 7.527]], "Si": [[1.037, 0.657, 9.841], [4.23, 9.263, 6.712], [4.275, 1.467, 2.879], [8.538, 2.912, 9.317], [5.71, 10.522, 4.386], [5.195, 9.969, 9.345], [10.005, 4.699, 2.854], [7.364, 0.935, 6.306], [9.334, 5.73, 8.544], [8.816, 9.404, 0.56], [1.509, 5.115, 5.685], [3.671, 6.519, 7.259], [6.312, 8.655, 2.211], [3.065, 6.649, 10.098], [1.21, 4.241, 1.021], [8.142, 4.115, 0.701], [3.184, 2.691, 5.607]]}}, "structure_relaxed_by_dft": {"cubic_cell_side_angstrom": 11.275, "positions_angstrom": {"B": [[7.029, 5.774, 4.907], [4.299, 3.97, 10.138], [8.077, 3.461, 5.594], [9.997, 10.912, 10.989], [1.146, 7.045, 3.524], [10.18, 7.216, 3.933], [4.564, 3.941, 7.633], [2.609, 10.186, 8.644], [8.754, 6.785, 10.934], [8.84, 6.97, 5.942], [4.608, 8.455, 0.201], [9.88, 1.397, 7.413], [6.522, 0.963, 8.867], [5.393, 3.23, 0.977], [3.045, 6.111, 2.225], [10.487, 3.832, 5.475], [0.601, 5.412, 9.915], [2.219, 1.595, 1.012], [1.076, 1.649, 7.324], [5.582, 6.297, 2.968]], "O": [[0.012, 7.77, 3.298], [4.739, 5.285, 7.36], [8.856, 0.692, 6.838], [8.778, 3.879, 2.184], [9.753, 7.643, 5.153], [3.507, 7.662, 11.274], [8.395, 4.393, 8.635], [9.369, 3.308, 6.055], [9.534, 6.149, 3.347], [3.122, 1.031, 1.863], [4.387, 6.038, 2.387], [1.458, 6.485, 10.007], [7.173, 2.078, 9.304], [9.711, 2.139, 8.553], [8.708, 6.866, 9.57], [3.559, 7.263, 8.692], [2.239, 5.885, 6.909], [2.006, 1.005, 11.084], [4.584, 3.438, 8.911], [5.416, 9.412, 7.844], [4.898, 8.88, 1.46], [9.282, 6.382, 7.085], [6.983, 11.197, 5.154], [8.877, 3.147, 10.912], [0.844, 4.321, 10.713], [11.125, 1.26, 6.859], [10.815, 5.427, 9.064], [5.194, 2.628, 2.183], [1.523, 2.713, 1.406], [2.29, 7.107, 2.795], [1.318, 1.771, 8.676], [7.744, 4.617, 4.997], [8.836, 10.337, 10.435], [6.534, 7.051, 2.291], [10.132, 10.338, 0.993], [7.185, 2.464, 5.759], [4.547, 10.198, 5.436], [6.228, 9.154, 3.731], [11.208, 4.824, 1.805], [5.231, 0.192, 3.177], [4.14, 7.703, 6.249], [7.526, 6.884, 5.523], [2.472, 5.153, 1.432], [0.212, 4.325, 6.265], [6.075, 0.006, 9.733], [8.449, 5.645, 0.316], [4.451, 3.183, 11.26], [1.365, 10.525, 9.09], [3.642, 10.355, 9.525], [10.808, 0.521, 10.391], [9.164, 7.861, 0.381], [2.533, 4.065, 5.024], [4.379, 3.06, 6.616], [5.867, 5.775, 4.188], [1.046, 6.168, 4.58], [2.824, 9.754, 7.361], [2.06, 1.864, 6.402], [7.509, 9.476, 1.473], [3.744, 1.906, 4.328], [5.474, 8.792, 10.451], [3.8, 5.222, 10.274], [6.555, 3.909, 0.725], [10.589, 3.852, 4.118], [6.299, 0.767, 7.531]], "Si": [[1.048, 0.664, 9.844], [4.246, 9.27, 6.711], [4.293, 1.467, 2.878], [8.547, 2.922, 9.336], [5.733, 10.532, 4.389], [5.209, 9.959, 9.359], [10.008, 4.679, 2.861], [7.353, 0.948, 6.323], [9.307, 5.745, 8.561], [8.822, 9.416, 0.553], [1.515, 5.122, 5.685], [3.694, 6.52, 7.26], [6.323, 8.662, 2.209], [3.067, 6.641, 10.099], [1.21, 4.238, 1.022], [8.145, 4.12, 0.714], [3.182, 2.69, 5.596]]}}, "run_times": ["melt and quench on the learned potential PET-MAD-S 1.6, 6 runs (98 to 101 atoms): 3,330 to 10,803 s each on 4 vCPUs (AMD EPYC, Intel Xeon).", "r²SCAN+rVV10 relaxation in VASP, 6 runs (98 to 101 atoms): 198 to 913 s each on 16 vCPUs (AMD EPYC, Intel Xeon).", "r²SCAN response to a field in VASP, 4 runs (98 to 101 atoms): 693 to 1,843 s each on 16 vCPUs (AMD EPYC, Intel Xeon).", "r²SCAN+rVV10 force constants in VASP, 4 runs (98 to 101 atoms): 556 to 1,531 s each on 16 vCPUs (AMD EPYC).", "r²SCAN+rVV10 elastic constants in VASP, 6 runs (98 to 101 atoms): 639 to 1,144 s each on 16 vCPUs (AMD EPYC, Intel Xeon).", "HSE06 levels in VASP, 4 runs (98 to 101 atoms): 91 to 168 s each on 16 vCPUs (AMD EPYC, Intel Xeon).", "r²SCAN optical spectrum in VASP, 4 runs (98 to 101 atoms): 321 to 542 s each on 16 vCPUs (AMD EPYC, Intel Xeon).", "r²SCAN response to a field in VASP (again, by damped steps, as the Born charges had missed their sum rule), 3 runs (98 to 101 atoms): 947 to 5,569 s each on 16 vCPUs (AMD EPYC, Intel Xeon)."]}